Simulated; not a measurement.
{"formula": "KTlCdF4", "space_group": "I4mm", "property": "refractive index and optical absorption", "method": {"name": "r²SCAN by independent particles, moved to HSE06's gap, without excitons, local fields, phonons or spin–orbit coupling", "program": "dft", "known_error": "In our tests on 54 crystals with direct gaps over 1.2 eV, it missed the refractive index measured below the gap by 3% on average, while Abbe numbers were about a quarter too high, and absorption near the edge was often only half the measured."}, "notes": ["If p, d or f levels of Tl form a band edge, spin–orbit coupling mixes them, which can shrink the spread between polarisations.", "The onsets share the error of HSE06's gap. In our tests on ten halides of Tl or Pb, HSE06 without spin–orbit coupling missed the measured gap by 0.3 eV on average, either way.", "In our tests on five halides of Tl or Pb, HSE06's gap with the coupling was 0.4 to 1.0 eV narrower than the measured one.", "Coordinates of k are in the reciprocal axes of the conventional cell.", "The remaining notes are on the crystal's structure and ground state.", "Without spin–orbit coupling, the gap in r²SCAN of a halide of Tl or Pb is typically about 10% too narrow.", "With spin–orbit coupling a gap in r²SCAN is usually too narrow, so it needn't be nearer the real one than the gap without."], "caution": "Some of these results are doubtful; see the notes after them.", "structure": {"cell": {"a": 4.374, "c": 13.468}, "sites": [["K", "2a", 0, 0, 0], ["Tl", "2a", 0, 0, 0.2929], ["Cd", "2a", 0, 0, 0.6429], ["F", "2a", 0, 0, 0.4759], ["F", "2a", 0, 0, 0.8072], ["F", "4b", 0, 0.5, 0.1308]], "relaxed_in": "r²SCAN", "starting_structure": "a calculated one from the Alexandria database"}, "values": {"refractive_index_at_long_wavelengths": 1.64, "electronic_permittivity": 2.7, "refractive_index_at_589_nm": 1.67, "refractive_index_at_589_nm_by_polarisation": {"across c": 1.67, "along c": 1.68}, "birefringence_at_long_wavelengths": 0.012, "birefringence_at_589_nm": 0.01, "abbe_number": 34, "onset_of_direct_absorption_at_1_per_μm_eV": 5.16, "onset_above_band_gap_eV": 0.0, "onset_of_direct_absorption_at_10_per_μm_eV": 5.18, "direct_absorption_at_589_nm_per_μm": 0, "efficiency_of_an_ideal_solar_cell_0.5_μm_thick_by_direct_absorption_percent": 0.0}, "ground_state": {"method": "r²SCAN", "program": "dft", "energy_above_hull_meV_per_atom": 30, "magnetic_order": "none"}, "notes_on_the_results": {"notes": ["Every transition is moved up by 0.83 eV, which makes the least direct gap 5.16 eV, as in HSE06. That is also its band gap, to within 0.02 eV.", "The transition across r²SCAN's least direct gap, at the zone-boundary point k = (0.5, 0, 0.5), is allowed: its Kane energy 2|p|²/m is 1.77 eV, as a mean over polarisations (2.7 across c and 0.01 along c).", "Some polarisation reaches 1 per μm at 5.16 eV, and at 5.84 eV all of them do, a spread of 0.68 eV. By axis, it is first reached at 5.16 eV across c and 5.84 eV along c.", "Up to 12 eV, the mean ε₂, smoothed by 0.1 eV, has peaks of 2.3 at 6.3 eV, 3.0 at 7.3 eV and 2.1 at 9.4 eV.", "Spin–orbit coupling, which is left out, narrows the least direct gap by 0.21 eV, and may move the onsets by as much."]}, "run_times": {"this_property": ["HSE06 single point with band energies (7 atoms, 75 k-points, bands at 5 k-points): 18 s on 16 vCPUs (Intel Xeon).", "r²SCAN single point with independent-particle optics (7 atoms, 147 k-points, 61 bands, k·p interpolation between the k-points): 38 s on 4 vCPUs (Intel Xeon).", "r²SCAN single point with independent-particle optics (7 atoms, 147 k-points, 1 k-point for the optics, 15 empty bands): 18 s on 4 vCPUs (Intel Xeon).", "Together these used 8.5 vCPU-minutes."]}}